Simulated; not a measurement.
{"formula": "Hf2ZrNi4Sb4", "space_group": "I-42m", "property": "Raman spectrum", "method": {"name": "harmonic modes at Γ, from force constants, Born charges and Raman tensors by perturbation theory in r²SCAN, with Placzek's formula for a powder's areas at 532 nm and 300 K, off resonance", "program": "The DFT code, with our own scripts for the modes, their symmetries and their areas", "known_error": "In our tests on 40 insulators, half of 110 measured Raman lines were met within 1.4%, and nine in ten within 7%; the line of largest area was the one that is measured strongest in 8 of 10 crystals (whose spectra we took from memory), and no efficiency was set against a measured one."}, "notes": ["Strongest means of largest area. Widths aren't calculated, and a narrow line may stand taller.", "Only a few kinds of bond are examined in naming a mode's motion, so it may also stretch others.", "Stability away from Γ wasn't calculated.", "The values leave out spin–orbit coupling."], "caution": "Some of these results are doubtful; see the notes after them.", "structure": {"cell": {"a": 6.053, "c": 11.943}, "sites": [["Hf", "4d", 0, 0.5, 0.25], ["Zr", "2a", 0, 0, 0], ["Ni", "8i", 0.2399, 0.2399, 0.1298], ["Sb", "4c", 0, 0.5, 0], ["Sb", "4e", 0, 0, 0.2631]], "relaxed_in": "r²SCAN", "starting_structure": "a calculated one from the Open Quantum Materials Database"}, "values": {"lines_allowed_by_symmetry": 19, "strongest_line_cm-1": 215, "strongest_line_percent_of_area": 38, "strongest_line_efficiency_1e-9_per_cm_per_sr": 3100, "total_efficiency_1e-9_per_cm_per_sr": 8100, "lines": [{"frequency_cm-1": 95, "symmetry": "E", "area_percent_of_strongest": 6, "kinetic_energy_and_motion": "Sb 53%, Hf 43%"}, {"frequency_cm-1": 105, "symmetry": "B2", "area_percent_of_strongest": 2, "kinetic_energy_and_motion": "Sb 55%, Hf 31%"}, {"frequency_cm-1": 109, "symmetry": "E", "area_percent_of_strongest": "<1", "kinetic_energy_and_motion": "Sb 69%, Hf 30%"}, {"frequency_cm-1": 119, "symmetry": "E", "area_percent_of_strongest": "<1", "kinetic_energy_and_motion": "Sb 49%, Zr 26%, Hf 25%"}, {"frequency_cm-1": 120, "symmetry": "A1", "area_percent_of_strongest": 3, "kinetic_energy_and_motion": "Sb 90%"}, {"frequency_cm-1": 136, "symmetry": "B1", "area_percent_of_strongest": 4, "kinetic_energy_and_motion": "Hf 92%"}, {"frequency_cm-1": 158, "symmetry": "E", "area_percent_of_strongest": 19, "kinetic_energy_and_motion": "Sb 37%, Ni 36%, Hf 27%"}, {"frequency_cm-1": 165, "symmetry": "E", "area_percent_of_strongest": "<1", "kinetic_energy_and_motion": "Ni 52%, Sb 35%"}, {"frequency_cm-1": 185, "symmetry": "B2", "area_percent_of_strongest": 5, "kinetic_energy_and_motion": "Zr 49%, Sb 34%"}, {"frequency_cm-1": 197, "symmetry": "B2", "area_percent_of_strongest": 2, "kinetic_energy_and_motion": "Sb 48%, Ni 26%, Hf 23%"}, {"frequency_cm-1": 202, "symmetry": "B1", "area_percent_of_strongest": 14, "kinetic_energy_and_motion": "Ni 92%; stretches Ni–Sb"}, {"frequency_cm-1": 207, "symmetry": "E", "area_percent_of_strongest": "<1", "kinetic_energy_and_motion": "Ni 43%, Sb 35%; stretches Ni–Sb"}, {"frequency_cm-1": 215, "symmetry": "A1", "area_percent_of_strongest": 100, "kinetic_energy_and_motion": "Ni 95%; stretches Ni–Sb"}, {"frequency_cm-1": 216, "symmetry": "B2", "area_percent_of_strongest": 22, "kinetic_energy_and_motion": "Ni 75%; stretches Ni–Sb"}, {"frequency_cm-1": 220, "symmetry": "E", "area_percent_of_strongest": 5, "kinetic_energy_and_motion": "Sb 39%, Ni 37%; stretches Ni–Sb"}, {"frequency_cm-1": 221, "symmetry": "E", "area_percent_of_strongest": 39, "kinetic_energy_and_motion": "Ni 64%, Sb 21%; stretches Ni–Sb"}, {"frequency_cm-1": 232, "symmetry": "A1", "area_percent_of_strongest": 7, "kinetic_energy_and_motion": "Ni 95%; stretches Ni–Sb"}, {"frequency_cm-1": 234, "symmetry": "B2", "area_percent_of_strongest": 12, "kinetic_energy_and_motion": "Ni 68%, Zr 23%; stretches Ni–Sb"}, {"frequency_cm-1": 247, "symmetry": "E", "area_percent_of_strongest": 23, "kinetic_energy_and_motion": "Ni 45%, Zr 34%, Sb 20%; stretches Ni–Sb"}], "optical_modes_by_where_symmetry_allows_them": {"Raman": "3A1 + 2B1", "Raman and infrared": "5B2 + 9E", "neither Raman nor infrared": "2A2"}, "mean_electronic_permittivity": 17.59}, "ground_state": {"method": "r²SCAN", "program": "dft", "energy_above_hull_meV_per_atom": 0, "magnetic_order": "none"}, "notes_on_the_results": {"notes": ["A spectrum might not resolve the strongest and the line at 216.4 cm⁻¹. As one line, they would have an efficiency of 3712 × 10⁻⁹ per cm and steradian, but only vibrations that symmetry makes equal count as one line here.", "In the vibration at 215 cm⁻¹, with the largest move of an atom taken as 0.1 Å, the first-order changes of length include −0.05 to +0.11 Å for Ni–Sb (2.57 to 2.64 Å long, and changing most at 2.60) and +0.04 Å for Hf–Ni (2.58 Å long).", "For the three strongest lines, the sites with at least 15% of the kinetic energy are: Ni (95%) in the A1 line at 215 cm⁻¹; Ni (64%) and Sb2 (15%) in the E line at 221 cm⁻¹; Ni (45%) and Zr (34%) in the E line at 247 cm⁻¹. An element's sites are numbered in the structure's order.", "With a least direct gap of only 1.09 eV in r²SCAN, the Raman strengths are rough, and in our test a gap of 1.2 eV gave ZnO the wrong strongest line. They grow fast as a gap narrows, so any error in the gap shows in them, and a laser of 2.33 eV that is near the real gap, or above it, gives other strengths, by resonance.", "Polar modes are given at their transverse frequencies, with only the Raman area that is scattered within about 15 cm⁻¹ of those. Their longitudinal and oblique waves scatter at other frequencies, up to 258 cm⁻¹, and are left out of the lines, the total and the shares.", "The remaining notes are on the crystal's structure and ground state.", "Without spin–orbit coupling, a narrow gap in r²SCAN of a compound of Sb, Te, Hg or Tl can be too wide as well as too narrow."]}, "run_times": {"this_property": ["r²SCAN DFPT Γ-point phonons, permittivity and Born charges with their ground state (11 atoms, 5×5×5 k-mesh, further k-points of its own for the field's response): 89 s on 16 vCPUs (AMD EPYC).", "r²SCAN DFPT Raman tensors and χ⁽²⁾ with their ground state (11 atoms, 4×4×4 k-mesh, 6×6×6 k-mesh for the density and further k-points of its own for the field's response): 4.7 min on 16 vCPUs (Intel Xeon).", "Together these used 98 vCPU-minutes."]}}